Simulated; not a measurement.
{"formula": "SnGeS2", "space_group": "Pmc2_1", "property": "large polarons", "method": {"name": "r²SCAN+rVV10, by Fröhlich's model and Feynman's solution of it, from the band masses, the Born charges and the vibrations at Γ, with the response to a field in r²SCAN", "program": "dft", "known_error": "In our tests on six simple semiconductors and halides, the electrons' coupling lay within 20% of the value that follows from measurements in five (listed by Devreese, arXiv:cond-mat/0004497) and was half of it in CuCl (whose measured phonon we took from memory), and holes, edges of d or f bands and compounds of Pb, Bi or Po weren't tested."}, "notes": ["Spin–orbit coupling is left out. Where an edge is made of the levels of Sn, other than s levels, it can change that carrier's mass severalfold, and the other values change with the mass.", "Masses are in electron masses, at the polar phonons' energy from each band edge, and α is the Fröhlich coupling. The model leaves out short-range forces, which can trap a carrier whatever its α.", "Here k is in the reciprocal vectors of the cell that is given."], "caution": "Some of these results are doubtful; see the notes after them.", "structure": {"cell": {"a": 3.777, "b": 4.446, "c": 10.802}, "sites": [["Sn", "2a", 0, 0.1217, 0], ["Ge", "2b", 0.5, 0.3877, 0.2381], ["S", "2a", 0, 0.262, 0.7571], ["S", "2b", 0.5, 0.273, 0.4552]], "relaxed_in": "r²SCAN+rVV10", "starting_structure": "a calculated one from the Open Quantum Materials Database"}, "values": {"electron_frohlich_coupling": 0.579, "electron_polaron_binding_meV": 18, "electron_polaron_mass_m_e": 0.39, "hole_frohlich_coupling": 0.734, "hole_polaron_binding_meV": 23, "hole_polaron_mass_m_e": 0.62, "mean_longitudinal_polar_phonon_meV": 31}, "ground_state": {"method": "r²SCAN+rVV10", "program": "dft", "energy_above_hull_meV_per_atom": 20, "magnetic_order": "none"}, "notes_on_the_results": {"notes": ["ε∞ is 11.90 and ε₀ is 25.9, and 1/ε∞ − 1/ε₀, as a mean over directions, is 0.0452. The longitudinal polar modes that screen most lie between 15 and 39 meV.", "Electrons, at a point near k = (0.5, 0.11, 0): the conductivity mass is 0.35, and α uses ⟨√m⟩² = 0.36. Summed over the polar modes, α is 0.58, and with a mean phonon of 31 meV the length √(ħ/2mω) is 18.5 Å. The polaron is bound by 18.0 meV, and its mass is 0.39. Another valley at a point near k = (0.34, 0, 0), 0.06 eV further from the gap, is left out.", "Holes, at the zone-boundary point k = (0, 0.5, 0): the conductivity mass is 0.54, and α uses ⟨√m⟩² = 0.57. Summed over the polar modes, α is 0.73, and with a mean phonon of 31 meV the length √(ħ/2mω) is 14.8 Å. The polaron is bound by 22.7 meV, and its mass is 0.62.", "With so narrow a calculated gap, ε∞ and a light band's mass can be far off, and the polarons' values with them.", "The remaining notes are on the crystal's structure and ground state.", "At its size, the gap in r²SCAN+rVV10 is typically 20 to 40% too narrow, by our tests, and can be under half the real one."]}, "run_times": {"this_property": ["r²SCAN+rVV10 finite-difference Γ-point phonons with their ground state (8 atoms, 120 k-points): 1.7 min on 16 vCPUs (Intel Xeon).", "r²SCAN DFPT permittivity and Born charges with their ground state (8 atoms, 120 k-points, 360-point k-mesh for the density and further k-points of its own for the field's response): 61 s on 16 vCPUs (AMD EPYC).", "r²SCAN+rVV10 single point with band energies (8 atoms, 60 k-points, bands at 99 k-points): 21 s on 16 vCPUs (Intel Xeon).", "r²SCAN+rVV10 single point with band energies, 5 runs (8 atoms, 60 k-points): from 7 s (bands at 1 k-point) to 34 s (bands at 56 k-points) on 4 vCPUs (Intel Xeon), summing to 73 s.", "Together these used 54 vCPU-minutes."]}}